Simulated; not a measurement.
{"formula": "BaSn3Sb4", "space_group": "Pnma", "property": "electric field gradients and quadrupole couplings", "method": {"name": "r²SCAN+rVV10", "program": "dft", "known_error": "In our tests on 74 crystals, 83 quadrupole couplings of various elements lay typically 10% from the measured ones, and within 25% four times in five, though small ones can be far off."}, "notes": ["The gradients are for atoms at rest. Vzz is the tensor's principal value of largest size. A coupling is the size of eQVzz/h, for the isotope's tabulated quadrupole moment Q (Stone, IAEA, INDC(NDS)-0833, 2021). A site's number counts its element's sites in the structure's order.", "Spin–orbit coupling is left out, which can move the gradients at and beside Sn and Sb. In our tests it moved some heavy elements' by next to nothing, and Bi's in Bi₂Se₃ by over half."], "caution": "Some of these results are doubtful; see the notes after them.", "structure": {"cell": {"a": 10.264, "b": 4.403, "c": 23.889}, "sites": [["Ba", "4c", 0.0555, 0.25, 0.1314], ["Sn", "4c", 0.2695, 0.25, 0.2509], ["Sn", "4c", 0.3488, 0.25, 0.0112], ["Sn", "4c", 0.4654, 0.25, 0.8491], ["Sb", "4c", 0.0452, 0.25, 0.764], ["Sb", "4c", 0.0721, 0.25, 0.9738], ["Sb", "4c", 0.199, 0.25, 0.59], ["Sb", "4c", 0.2014, 0.25, 0.3705]], "relaxed_in": "r²SCAN+rVV10", "starting_structure": "a guess, made by putting other elements into another crystal's structure, and relaxing or resizing it with learned potentials"}, "values": {"sites": {"Ba": {"Vzz_1e21_V_per_m2": -0.65, "asymmetry": 0.12, "isotope": "137Ba", "quadrupole_coupling_size_MHz": 3.71, "highest_NQR_line_MHz": 1.86}, "Sn1": {"Vzz_1e21_V_per_m2": -11.8, "asymmetry": 0.11}, "Sn2": {"Vzz_1e21_V_per_m2": 9.4, "asymmetry": 0.92}, "Sn3": {"Vzz_1e21_V_per_m2": -2.79, "asymmetry": 0.26}, "Sb1": {"Vzz_1e21_V_per_m2": 14.0, "asymmetry": 0.95, "Vzz_axis": "at 27° to its shortest bond (to Sn)", "isotope": "121Sb", "quadrupole_coupling_size_MHz": 183, "highest_NQR_line_MHz": 48.9}, "Sb2": {"Vzz_1e21_V_per_m2": -35.9, "asymmetry": 0.17, "Vzz_axis": "at 83° to its shortest bond (to Sb)", "isotope": "121Sb", "quadrupole_coupling_size_MHz": 471, "highest_NQR_line_MHz": 140}, "Sb3": {"Vzz_1e21_V_per_m2": 17.5, "asymmetry": 0.82, "Vzz_axis": "towards a neighbouring Sn", "isotope": "121Sb", "quadrupole_coupling_size_MHz": 230, "highest_NQR_line_MHz": 62.6}, "Sb4": {"Vzz_1e21_V_per_m2": 12.0, "asymmetry": 0.51, "Vzz_axis": "along b", "isotope": "121Sb", "quadrupole_coupling_size_MHz": 158, "highest_NQR_line_MHz": 45.3}}}, "ground_state": {"method": "r²SCAN+rVV10", "program": "dft", "energy_above_hull_meV_per_atom": 0, "magnetic_order": "none"}, "notes_on_the_results": {"notes": ["By Löwdin's projections, Sb1's p orbital along the axis of Vzz holds 1.07 electrons, and the two across it 1.20 each on average; Sb2's p orbital along the axis of Vzz holds 1.34 electrons, and the two across it 0.99 each on average; Sb3's p orbital along the axis of Vzz holds 1.04 electrons, and the two across it 1.22 each on average. These counts move charge from anions to cations, so they compare only between sites with like neighbours, and to about 0.03 electron. In our tests such counts followed large changes of a gradient, but not always those of about 10%.", "At Ba, Sn1, Sn2 and Sn3, a coarser mesh of k-points may change the gradient by up to a quarter, or by 0.04 × 10²¹ V/m² where it is small.", "Where the asymmetry is near 1, Vzz's sign and axis say little.", "The remaining notes are on the crystal's structure and ground state.", "The ground state's bands, in r²SCAN+rVV10, touch or overlap only slightly, and that functional can close a real gap."]}, "run_times": {"this_property": ["r²SCAN+rVV10 single point with electric field gradients, 2 runs (32 atoms): 37 s (48 k-points) and 64 s (108 k-points) on 16 vCPUs (Intel Xeon).", "r²SCAN+rVV10 single point (32 atoms, 96 k-points): 2.4 min on 16 vCPUs (Intel Xeon).", "Together these used 65 vCPU-minutes."]}}